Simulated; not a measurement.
{"material": "Hf0.5Zr0.5O2 with La on 12.5% of the cation sites and Mo on 6.25% of the cation sites, stress-free", "wanted": "its permittivity, stiffness and piezoelectric constants", "series": ["Hf0.5Zr0.5O2 with 4 X on cation sites and 2 Mo on cation sites, in a cell of 32 formula units, stress-free: the element X changes", "Hf0.5Zr0.5O2 with 2n La on cation sites and n Mo on cation sites, in a cell of 32 formula units, stress-free: the number n changes", "Fluorite oxides with 4 La on cation sites and 2 Mo on cation sites, in a cell of 32 formula units, stress-free: the host changes"], "method": "Plane-wave PAW DFT in our DFT code, at 0 K, in a neutral periodic cell of 32 formula units, Hf13Zr13La4Mo2O64, with a smooth cutoff centred at 570 eV (510 in HSE06). Structures were searched with the learned potential PET-MAD, and relaxed on the forces of r²SCAN+rVV10. The cations are in one fixed quasi-random arrangement. The search for the tetragonal phase leans against forms in which Hf and Zr lose their eighth bond, so such a form can lie lower. The cell's edges are relaxed and its angles held, but for the monoclinic one. Values in r²SCAN, PBEsol, LDA and HSE06 are each relaxed again in that functional, on its own lattice. Gaps are between the last filled and the first empty level on four k-points that include Γ, after a search for lower electronic states. Optical permittivities and Born charges are by perturbation theory, on k-points that our DFT code refines. The ions' harmonic response, the stiffness and the Berry phases are by finite differences on the k-point (¼, ¼, ¼), and in HSE06 on those four points.", "definitions": "Permittivities are relative and at fixed strain, stiffnesses are at fixed field, and piezoelectric constants are the proper ones. All are those of one domain, with no part from moving walls, hopping defects or a change of phase. Axes 1, 2 and 3 are x, y and z, which lie along or near each cell's a, b and c. In the polar phase a is the long axis, and c points along the polarisation as counted from the fluorite structure. The tetragonal phase has a cell like the fluorite's, and its fourfold axis is that of its largest shift, which is usually a. d33f is along c, with the plane across it clamped. A mean is a third of the trace. The effective polar frequency is that at which one vibration with all the Born charges' strength would give the ions' part of the permittivity. The shifts are means along axis 3, for a field or a strain along it, and linearity is tested only there. Coordinations are Hoppe's effective ones.", "known_errors": ["Mean errors of r²SCAN+rVV10 against measurements at room temperature, with marks that were set beforehand: monoclinic and polar fluorites' static permittivity, 17% on 4 values (mark 25%); bulk yttria-stabilised zirconia's static permittivity, 21% on 4 values (mark 20%) and 44% on 1 change with doping, which misses; doped tetragonal and cubic films' static permittivity, 41% on 6 values (mark 25%), which misses; yttria-stabilised zirconia's optical permittivity, 9% on 1 value (mark 10%).", "For HfO2 and its alloys alone, the sizes were off by these amounts: static permittivity −31 to +145% (8 values).", "For ZrO2 and its alloys alone, the sizes were off by these amounts: static permittivity −11 to +27% (6 values); optical permittivity +9% (1 value).", "Laboratories differ by up to about half on these permittivities. Stiffnesses, piezoelectric constants, strained films and uncompensated vacancies weren't checked against measurements.", "Against denser k-meshes, in one or two doped cells, the semilocal permittivities, stiffnesses and e33 moved by 0.2% at most, and the shears' e by under 2%, but the one k-point splits tetragonal HfO2's two equal principal values by up to 6%.", "In 16 polar cells VASP, along our DFT code's patterns of shifts, differed on average by 2.9% in the ions' part of ε33, 3.7% in e33 and 0.6% in C33.", "In 3 doped hafnias, the standard deviation between two or three quasi-random arrangements was 0 to 2% in the monoclinic phase's mean static permittivity, 1 to 5% in the polar one's, 18 to 39% in the tetragonal one's and 7 to 43% in e33.", "In 5 doped zirconias, the standard deviation between two or three quasi-random arrangements was 0 to 1% in the monoclinic phase's mean static permittivity, 1 to 10% in the polar one's, 2 to 7% in the tetragonal one's and 3 to 32% in e33."], "doubts": ["Some of these results are doubtful; see the notes after them."], "phases": {"polar orthorhombic (Pca2₁)": {"mean_static_permittivity": {"r²SCAN+rVV10": 28.2, "r²SCAN": 29.5, "PBEsol": 29.5, "LDA": 29.7, "HSE06": 30.5}, "static_permittivity_11_22_33": {"r²SCAN+rVV10": [21.8, 31.5, 31.2], "r²SCAN": [22.2, 34.1, 32.1], "PBEsol": [23.2, 33.5, 31.8], "LDA": [22.2, 33.6, 33.3], "HSE06": [21.6, 34.3, 35.5]}, "mean_optical_permittivity": {"r²SCAN+rVV10": 5.01, "r²SCAN": 4.96, "PBEsol": 5.48, "LDA": 5.52, "HSE06": 4.55}, "e33_C_per_m2": {"r²SCAN+rVV10": -1.9, "r²SCAN": -1.82, "PBEsol": -1.71, "LDA": -1.78, "HSE06": -2.44}, "e31_C_per_m2": {"r²SCAN+rVV10": -2.2, "r²SCAN": -2.8, "PBEsol": -1.99, "LDA": -0.83, "HSE06": -4.16}, "e32_C_per_m2": {"r²SCAN+rVV10": -1.37, "r²SCAN": -1.44, "PBEsol": -1.25, "LDA": -0.6, "HSE06": -1.51}, "e15_C_per_m2": {"r²SCAN+rVV10": -0.18, "r²SCAN": -0.3, "PBEsol": -0.17, "LDA": 0.0, "HSE06": -0.37}, "e24_C_per_m2": {"r²SCAN+rVV10": 0.71, "r²SCAN": 0.54, "PBEsol": 0.72, "LDA": 1.22, "HSE06": 0.32}, "d33_pm_per_V": {"r²SCAN+rVV10": -4.3, "r²SCAN": -3.8, "PBEsol": -3.8, "LDA": -6.9, "HSE06": -33.2}, "d31_pm_per_V": {"r²SCAN+rVV10": -7.0, "r²SCAN": -14.1, "PBEsol": -6.2, "LDA": 0.8, "HSE06": -140.7}, "d32_pm_per_V": {"r²SCAN+rVV10": 0.2, "r²SCAN": 1.1, "PBEsol": 0.1, "LDA": 2.5, "HSE06": 31.5}, "d15_pm_per_V": {"r²SCAN+rVV10": -3.1, "r²SCAN": -7.7, "PBEsol": -2.9, "LDA": 1.5, "HSE06": -51.8}, "d24_pm_per_V": {"r²SCAN+rVV10": 10.6, "r²SCAN": 8.2, "PBEsol": 11.4, "LDA": 23.4, "HSE06": -21.6}, "d33f_pm_per_V": {"r²SCAN+rVV10": -6.04, "r²SCAN": -5.99, "PBEsol": -5.51, "LDA": -5.53, "HSE06": -10.15}, "C11_C22_C33_GPa": {"r²SCAN+rVV10": [264, 333, 332], "r²SCAN": [212, 324, 323], "PBEsol": [262, 323, 325], "LDA": [298, 330, 347], "HSE06": [106, 316, 289]}, "C23_C13_C12_GPa": {"r²SCAN+rVV10": [126, 91, 114], "r²SCAN": [120, 67, 96], "PBEsol": [124, 93, 114], "LDA": [137, 117, 122], "HSE06": [108, 8, 76]}, "C44_C55_C66_GPa": {"r²SCAN+rVV10": [71, 56, 94], "r²SCAN": [67, 44, 86], "PBEsol": [67, 53, 89], "LDA": [66, 59, 97], "HSE06": [63, 27, 75]}, "Hill_bulk_and_shear_moduli_GPa": {"r²SCAN+rVV10": [174, 81], "r²SCAN": [149, 73], "PBEsol": [172, 77], "LDA": [189, 80], "HSE06": [77, 47]}, "gap_eV": {"r²SCAN+rVV10": 2.2, "r²SCAN": 2.24, "PBEsol": 1.92, "LDA": 1.89, "HSE06": 3.43}, "lattice_constants_A": {"r²SCAN+rVV10": [5.339, 5.125, 5.143], "r²SCAN": [5.368, 5.136, 5.159], "PBEsol": [5.324, 5.117, 5.135], "LDA": [5.266, 5.076, 5.095], "HSE06": [5.402, 5.129, 5.156]}, "what_explains_them_in_r²SCAN+rVV10": {"volume_per_cation_site_A3": 35.18, "density_g_per_cm3": 7.786, "by_element": {"La": {"coordination": 6.8, "bond_A": 2.386, "bader_charge_e": 2.15, "mean_born_charge_e": 4.36, "shift_against_O_pm_per_MV_per_cm": 1.57, "shift_against_O_pm_per_percent_of_strain": -2.56}, "Hf": {"coordination": 6.5, "bond_A": 2.13, "bader_charge_e": 2.73, "mean_born_charge_e": 5.3, "shift_against_O_pm_per_MV_per_cm": 1.04, "shift_against_O_pm_per_percent_of_strain": -1.19}, "Zr": {"coordination": 6.4, "bond_A": 2.143, "bader_charge_e": 2.68, "mean_born_charge_e": 5.36, "shift_against_O_pm_per_MV_per_cm": 1.22, "shift_against_O_pm_per_percent_of_strain": -1.13}, "Mo": {"coordination": 4.8, "bond_A": 1.878, "bader_charge_e": 2.83, "mean_born_charge_e": 6.08, "shift_against_O_pm_per_MV_per_cm": 1.0, "shift_against_O_pm_per_percent_of_strain": -1.54}, "O": {"coordination": 3.0, "bond_A": 2.119, "bader_charge_e": -1.32, "mean_born_charge_e": -2.63}}, "largest_shear_stress_that_the_held_shape_leaves_GPa": 0.9, "anions'_mean_polar_shift_A": 0.246, "effective_polar_frequency_per_cm": 268, "ions'_part_of_the_permittivity_33": {"linear": 26.2, "between fields of ±1 MV/cm": 26.4}, "with_the_ions_clamped": {"e33_C_per_m2": 0.57, "C33_GPa": 414}, "ions'_part_of_e33_C_per_m2": {"linear": -2.48, "between strains of ±0.5%": -2.48}}}, "tetragonal (P4₂/nmc)": {"mean_static_permittivity": {"r²SCAN+rVV10": 37.7, "r²SCAN": 34.7, "PBEsol": 37.9, "LDA": 39.1, "HSE06": 32.5}, "static_permittivity's_principal_values": {"r²SCAN+rVV10": [22.7, 38.2, 52.0], "r²SCAN": [22.7, 38.2, 43.4], "PBEsol": [24.8, 39.4, 49.4], "LDA": [27.2, 41.9, 48.1], "HSE06": [22.2, 36.1, 39.0]}, "mean_optical_permittivity": {"r²SCAN+rVV10": 4.95, "r²SCAN": 4.9, "PBEsol": 5.4, "LDA": 5.53, "HSE06": 4.55}, "Hill_bulk_and_shear_moduli_GPa": {"r²SCAN+rVV10": [169, 52]}, "gap_eV": {"r²SCAN+rVV10": 2.65, "r²SCAN": 2.7, "PBEsol": 2.35, "LDA": 2.31, "HSE06": 3.93}, "lattice_constants_A": {"r²SCAN+rVV10": [5.314, 5.152, 5.146], "r²SCAN": [5.343, 5.163, 5.16], "PBEsol": [5.298, 5.144, 5.138], "LDA": [5.183, 5.121, 5.08], "HSE06": [5.333, 5.154, 5.154]}, "share_of_Hf_and_Zr_with_eight_bonds_of_those_that_vacancies_allow": {"r²SCAN+rVV10": 0.35, "r²SCAN": 0.35, "PBEsol": 0.35, "LDA": 0.5, "HSE06": 0.31}, "what_explains_them_in_r²SCAN+rVV10": {"volume_per_cation_site_A3": 35.22, "density_g_per_cm3": 7.775, "by_element": {"La": {"coordination": 7.6, "bond_A": 2.425, "bader_charge_e": 2.16, "mean_born_charge_e": 4.29, "shift_against_O_pm_per_MV_per_cm": 1.43}, "Hf": {"coordination": 6.3, "bond_A": 2.127, "bader_charge_e": 2.72, "mean_born_charge_e": 5.3, "shift_against_O_pm_per_MV_per_cm": 1.63}, "Zr": {"coordination": 6.5, "bond_A": 2.148, "bader_charge_e": 2.69, "mean_born_charge_e": 5.4, "shift_against_O_pm_per_MV_per_cm": 1.95}, "Mo": {"coordination": 4.5, "bond_A": 1.836, "bader_charge_e": 2.84, "mean_born_charge_e": 6.2, "shift_against_O_pm_per_MV_per_cm": 1.49}, "O": {"coordination": 3.0, "bond_A": 2.117, "bader_charge_e": -1.32, "mean_born_charge_e": -2.63}}, "largest_shear_stress_that_the_held_shape_leaves_GPa": 1.1, "anions'_mean_tetragonal_shift_along_a_b_c_A": [0.3, 0.06, 0.03], "effective_polar_frequency_per_cm": 225, "ions'_part_of_the_permittivity_33": {"linear": 38.6, "between fields of ±1 MV/cm": 39.5}}}, "monoclinic (P2₁/c)": {"mean_static_permittivity": {"r²SCAN+rVV10": 33.8, "r²SCAN": 29.4, "PBEsol": 28.4, "LDA": 26.5, "HSE06": 27.3}, "static_permittivity's_principal_values": {"r²SCAN+rVV10": [19.2, 33.1, 49.1], "r²SCAN": [19.4, 32.0, 36.8], "PBEsol": [20.2, 30.7, 34.2], "LDA": [19.6, 28.5, 31.3], "HSE06": [18.8, 30.4, 32.6]}, "mean_optical_permittivity": {"r²SCAN+rVV10": 4.86, "r²SCAN": 4.81, "PBEsol": 5.3, "LDA": 5.35, "HSE06": 4.44}, "Hill_bulk_and_shear_moduli_GPa": {"r²SCAN+rVV10": [146, 62]}, "gap_eV": {"r²SCAN+rVV10": 2.3, "r²SCAN": 2.33, "PBEsol": 2.07, "LDA": 1.97, "HSE06": 3.52}, "lattice_constants_A": {"r²SCAN+rVV10": [5.464, 5.205, 5.153], "r²SCAN": [5.496, 5.222, 5.167], "PBEsol": [5.443, 5.2, 5.166], "LDA": [5.378, 5.158, 5.124], "HSE06": [5.495, 5.219, 5.161]}, "what_explains_them_in_r²SCAN+rVV10": {"angles_deg": [90.0, 90.0, 96.5], "volume_per_cation_site_A3": 36.4, "density_g_per_cm3": 7.524, "by_element": {"La": {"coordination": 6.8, "bond_A": 2.398, "bader_charge_e": 2.16, "mean_born_charge_e": 4.31, "shift_against_O_pm_per_MV_per_cm": 1.28}, "Hf": {"coordination": 6.1, "bond_A": 2.11, "bader_charge_e": 2.72, "mean_born_charge_e": 5.29, "shift_against_O_pm_per_MV_per_cm": 1.14}, "Zr": {"coordination": 6.1, "bond_A": 2.126, "bader_charge_e": 2.68, "mean_born_charge_e": 5.34, "shift_against_O_pm_per_MV_per_cm": 1.2}, "Mo": {"coordination": 5.3, "bond_A": 1.892, "bader_charge_e": 2.89, "mean_born_charge_e": 6.91, "shift_against_O_pm_per_MV_per_cm": 1.19}, "O": {"coordination": 2.9, "bond_A": 2.104, "bader_charge_e": -1.32, "mean_born_charge_e": -2.65}}, "largest_shear_stress_that_the_held_shape_leaves_GPa": 1.3, "effective_polar_frequency_per_cm": 241, "ions'_part_of_the_permittivity_33": {"linear": 27.7, "between fields of ±1 MV/cm": 27.7}}}}, "changes": {"from": "Hf0.5Zr0.5O2, stress-free", "the polar phase's mean static permittivity": {"r²SCAN+rVV10": 5.3, "r²SCAN": 5.9, "PBEsol": 5.3, "LDA": 7.0, "HSE06": 7.8, "methods_agree_on_the_sign": "yes"}, "the polar phase's e33, in C/m²": {"r²SCAN+rVV10": -0.38, "r²SCAN": -0.45, "PBEsol": -0.27, "LDA": -0.17, "HSE06": -1.09, "methods_agree_on_the_sign": "yes"}, "the polar phase's d33 with its plane clamped, in pm/V": {"r²SCAN+rVV10": -2.16, "r²SCAN": -2.51, "PBEsol": -1.69, "LDA": -1.37, "HSE06": -6.83, "methods_agree_on_the_sign": "yes"}, "the tetragonal phase's mean static permittivity": {"r²SCAN+rVV10": -22.5, "r²SCAN": -42.6, "PBEsol": -25.5, "LDA": -7.1, "HSE06": -30.4, "methods_agree_on_the_sign": "yes"}, "the monoclinic phase's mean static permittivity": {"r²SCAN+rVV10": 15.3, "r²SCAN": 10.6, "PBEsol": 9.0, "LDA": 8.0, "HSE06": 9.2, "methods_agree_on_the_sign": "yes"}}, "r²SCAN+rVV10_structure_of_the_polar_phase": {"cell_A": [[10.677, 0.0, 0.0], [0.0, 10.249, 0.0], [0.0, 0.0, 10.286]], "fractional_positions": {"La": "0.9886 0.0006 0.0053; 0.4985 0.5013 0.4892; 0.5068 0.2463 0.2460; 0.2587 0.4985 0.7476", "Hf": "0.9883 0.9897 0.4971; 0.0100 0.7537 0.2515; 0.9856 0.4822 0.5009; 0.0210 0.2535 0.7422; 0.7402 0.7611 0.5003; 0.7406 0.2547 0.5027; 0.5132 0.7605 0.2453; 0.4867 0.4925 0.0074; 0.5118 0.2566 0.7557; 0.2648 0.9821 0.2582; 0.2290 0.7597 0.0007; 0.2233 0.7510 0.4899; 0.2352 0.2656 0.0035", "Zr": "0.0140 0.7566 0.7484; 0.9858 0.4951 0.0017; 0.0187 0.2571 0.2537; 0.7723 0.9994 0.7428; 0.7640 0.9886 0.2553; 0.7384 0.7568 0.0103; 0.7687 0.4855 0.2542; 0.7284 0.2581 0.9964; 0.4726 0.9932 0.9984; 0.4948 0.9990 0.5016; 0.2587 0.9947 0.7490; 0.2605 0.4933 0.2458; 0.2409 0.2519 0.5002", "Mo": "0.7670 0.4899 0.7542; 0.5131 0.7711 0.7441", "O": "0.8512 0.8503 0.8664; 0.8901 0.8562 0.6192; 0.8639 0.8550 0.3784; 0.8720 0.8441 0.1342; 0.9302 0.5793 0.8120; 0.8107 0.5857 0.5899; 0.9234 0.5941 0.3364; 0.8198 0.5933 0.0766; 0.8467 0.3703 0.8689; 0.8892 0.3553 0.6281; 0.8725 0.3501 0.3788; 0.8889 0.3611 0.1245; 0.9210 0.1076 0.8150; 0.8282 0.0908 0.5708; 0.9377 0.0867 0.3231; 0.8041 0.1079 0.0943; 0.6005 0.8672 0.8671; 0.6430 0.9012 0.6241; 0.6145 0.8761 0.3799; 0.6305 0.8992 0.1224; 0.7004 0.6290 0.8280; 0.5818 0.6790 0.6109; 0.6719 0.6433 0.3448; 0.5742 0.6603 0.0747; 0.6115 0.4016 0.8689; 0.6578 0.3900 0.6407; 0.6432 0.3804 0.3734; 0.6368 0.4002 0.1159; 0.6798 0.1552 0.8175; 0.5711 0.1648 0.5759; 0.6833 0.1308 0.3526; 0.5649 0.1601 0.0395; 0.3545 0.8626 0.8788; 0.4040 0.8622 0.6424; 0.3602 0.8412 0.3821; 0.3842 0.8575 0.1291; 0.4556 0.6307 0.8266; 0.3282 0.6177 0.5689; 0.4261 0.5935 0.2871; 0.3194 0.5966 0.0492; 0.3790 0.3551 0.8812; 0.3869 0.3369 0.6242; 0.3482 0.3640 0.3735; 0.3730 0.3701 0.1179; 0.4290 0.0886 0.8193; 0.3221 0.0803 0.5699; 0.4303 0.0613 0.3295; 0.3228 0.0975 0.0845; 0.1165 0.8918 0.8619; 0.1404 0.8809 0.6202; 0.1090 0.8887 0.3730; 0.1420 0.8806 0.1351; 0.1561 0.6600 0.8467; 0.0688 0.6430 0.5809; 0.1701 0.6529 0.3249; 0.0619 0.6581 0.0820; 0.0995 0.3753 0.8811; 0.1282 0.3774 0.6133; 0.1109 0.3922 0.3721; 0.1343 0.4060 0.1207; 0.1824 0.1548 0.8323; 0.0786 0.1399 0.5846; 0.1853 0.1495 0.3309; 0.0853 0.1746 0.0897"}}, "notes_on_the_results": {"doubts": ["In HSE06 the polar cell lies 27% of the way from the pure phase to the tetragonal phase, so its piezoelectric constants can be far from an undistorted one's.", "The polar phase's softest strain has a modulus of 53 GPa in r²SCAN+rVV10, 39 GPa in r²SCAN, 50 GPa in PBEsol, 48 GPa in LDA and 8 GPa in HSE06, so the constants d that involve it are uncertain.", "In every method the tetragonal cell has distorted with the cell's own period, and only 31 to 50% of the Hf and Zr that could have eight bonds keep them. That can halve its permittivity.", "In every method the monoclinic cell lies 34 to 41% of the way from the pure phase to the tetragonal phase, so its permittivity can be far from an undistorted one's."]}, "run_times": ["one phase's search with PET-MAD, and its r²SCAN+rVV10 relaxations in our DFT code, 6 runs (96 atoms): 249 to 784 s each on 8 vCPUs (AMD EPYC, Intel Xeon).", "r²SCAN+rVV10 relaxations and responses to fields and strains, for 3 phases, in our DFT code (96 atoms): 3,538 s on 16 vCPUs (AMD EPYC).", "the phases relaxed again in r²SCAN, in our DFT code, with steps from PET-MAD (96 atoms): 503 s on 8 vCPUs (Intel Xeon).", "r²SCAN relaxations and responses to fields and strains, for 3 phases, in our DFT code (96 atoms): 6,999 s on 16 vCPUs (Intel Xeon).", "the phases relaxed again in PBEsol, in our DFT code, with steps from PET-MAD (96 atoms): 256 s on 8 vCPUs (Intel Xeon).", "PBEsol relaxations and responses to fields and strains, for 3 phases, in our DFT code (96 atoms): 2,130 s on 16 vCPUs (Intel Xeon).", "the phases relaxed again in LDA, in our DFT code, with steps from PET-MAD (96 atoms): 339 s on 8 vCPUs (AMD EPYC).", "LDA relaxations and responses to fields and strains, for 3 phases, in our DFT code (96 atoms): 1,561 s on 16 vCPUs (AMD EPYC).", "HSE06 relaxations and responses to fields and strains, for 3 phases, in our DFT code (96 atoms): 693 s on one H100."]}